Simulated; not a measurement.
{"formula": "C14H19N3O3", "space_group": "P-1", "property": "Bader charges", "method": {"name": "r²SCAN+rVV10, with Bader's analysis of the density", "program": "our DFT code", "known_error": "In our tests on over 100 crystals, our DFT code's and VASP's mean charges of an element differed by 0.01 e in the median, and by about 0.3 e at most, in perchlorates, where our DFT code's match a calculation with all the electrons."}, "notes": ["Sites are numbered by element in the order of the structure's list, and are given only where an element's atoms differ by 0.05 e or more.", "A Bader charge is not an oxidation state: in a salt it's usually smaller, and in an alloy it also counts how the atoms share the space.", "Our own script averages the atoms' charges, and gives any maximum of the density on a bond between two like atoms of a non-metal or metalloid to those atoms.", "The remaining notes are on the crystal's structure and ground state.", "In a crystal of molecules, the gap in r²SCAN+rVV10 was typically 35 to 45% narrower than by G₀W₀ in our tests."], "values": {"mean_charges_e": {"C": 0.43, "H": 0.09, "O": -1.25, "N": -1.28}, "charges_of_unlike_sites_e": {"C1": -0.01, "C2": 1.64, "C3": 0.36, "C4": 0.01, "C5": 1.54, "C6": 0.07, "C7": 0.02, "C8": 0.0, "C9": 0.58, "C10": 0.54, "C11": 0.57, "C12": 0.57, "C13": 0.03, "C14": 0.02, "H1": 0.04, "H2": 0.0, "H3": 0.66, "H4": 0.01, "H5": 0.03, "H6": 0.48, "H7": 0.07, "H8": 0.05, "H9": 0.12, "H10": 0.0, "H11": 0.0, "H12": -0.01, "H13": 0.04, "H14": 0.11, "H15": 0.1, "H16": -0.01, "H17": -0.01, "H18": -0.01, "H19": -0.01}, "mean_basin_volumes_Å3": {"C": 7.8, "H": 6.1, "O": 17.6, "N": 15.0}}, "structure": {"cell": {"a": 7.374, "b": 8.368, "c": 11.727, "alpha": 73.66, "beta": 85.03, "gamma": 73.99}, "sites": [["C", "2i", 0.0458, 0.305, 0.1571], ["C", "2i", 0.055, 0.4155, 0.2367], ["C", "2i", 0.1331, 0.8711, 0.6864], ["C", "2i", 0.1002, 0.8952, 0.8994], ["C", "2i", 0.1187, 0.8581, 0.3504], ["C", "2i", 0.1251, 0.7733, 0.8192], ["C", "2i", 0.271, 0.9651, 0.8978], ["C", "2i", 0.308, 0.6294, 0.853], ["C", "2i", 0.3127, 0.3641, 0.5721], ["C", "2i", 0.3236, 0.7811, 0.3778], ["C", "2i", 0.4076, 0.2085, 0.5469], ["C", "2i", 0.4193, 0.6279, 0.3506], ["C", "2i", 0.4494, 0.8179, 0.9321], ["C", "2i", 0.4802, 0.6982, 0.851], ["H", "2i", -0.0449, 0.6219, 0.936], ["H", "2i", -0.0273, 1.001, 0.8747], ["H", "2i", 0.0216, 0.6485, 0.2404], ["H", "2i", 0.077, 0.8216, 0.9903], ["H", "2i", 0.1747, 0.1994, 0.172], ["H", "2i", 0.1399, 0.0783, 0.3804], ["H", "2i", 0.1826, 0.7787, 0.6335], ["H", "2i", 0.2304, 0.952, 0.6726], ["H", "2i", 0.1655, 0.4233, 0.5494], ["H", "2i", 0.2457, 0.0472, 0.9585], ["H", "2i", 0.2893, 0.0489, 0.8095], ["H", "2i", 0.2888, 0.5518, 0.9435], ["H", "2i", 0.3298, 0.5445, 0.7946], ["H", "2i", 0.3364, 0.1432, 0.5047], ["H", "2i", 0.3467, 0.5622, 0.3094], ["H", "2i", 0.396, 0.411, 0.1213], ["H", "2i", 0.4288, 0.1304, 0.0707], ["H", "2i", 0.4359, 0.7432, 0.0244], ["H", "2i", 0.5103, 0.7673, 0.7599], ["O", "2i", 0.0115, 0.5833, 0.1826], ["O", "2i", 0.0219, 0.7756, 0.3218], ["O", "2i", 0.0997, 0.3569, 0.3412], ["N", "2i", 0.0503, 1.0198, 0.3576], ["N", "2i", 0.3981, 0.4444, 0.6251], ["N", "2i", 0.4116, 0.8653, 0.4268]], "relaxed_in": "r²SCAN+rVV10", "starting_structure": "a measured one from the Crystallography Open Database"}, "ground_state": {"method": "r²SCAN+rVV10", "program": "our DFT code", "energy_above_hull_meV_per_atom": 152, "magnetic_order": "none"}, "notes_on_the_results": {"notes": ["The basins leave out 3% of the cell, where the density is under 0.001 electrons per bohr³.", "The remaining notes are on the crystal's structure and ground state.", "Its volume ends 7% smaller than in the measured structure from which it began. The calculation leaves out thermal and zero-point expansion."]}, "run_times": {"this_property": ["Our DFT code, r²SCAN+rVV10 single point with Bader charges (78 atoms, 60 k-points): 77 s on 16 vCPUs (Intel Xeon)."]}}